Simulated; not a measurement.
{"formula": "K2CuIn3Se6", "space_group": "C2/c", "property": "relaxed structure and ground state", "method": {"name": "rev-vdW-DF2", "program": "VASP 6.6.1", "in_general": "The crystal is relaxed with density functional theory in VASP, a plane-wave PAW code, using rev-vdW-DF2, a nonlocal van der Waals functional, with spin. DFT starts from a learned potential's guess (PET-MAD or PET-OMat) where that lies near the starting structure, and from the starting structure too where the guess goes far. A few collinear magnetic orders are tried wherever a moment survives, and the relaxation keeps the starting symmetry unless such an order lowers it. All this is at 0 K, for perfectly ordered crystals, without zero-point energy, spin–orbit coupling or a Hubbard U. VASP gives the energies, forces and stresses, and our own optimiser moves the atoms and the cell, with the stress corrected for the finite cutoff."}, "structure": {"cell": {"a": 11.538, "b": 11.545, "c": 21.409, "beta": 97.91}, "sites": [["K", "8f", 0.0645, 0.1712, 0.0826], ["K", "8f", 0.1492, 0.4568, 0.4175], ["Cu", "8f", 0.2497, 0.1858, 0.7499], ["In", "4e", 0, 0.0627, 0.25], ["In", "4e", 0, 0.5653, 0.25], ["In", "8f", 0.0348, 0.186, 0.8854], ["In", "8f", 0.2153, 0.4358, 0.6141], ["Se", "8f", 0.0549, 0.3262, 0.5381], ["Se", "8f", 0.1032, 0.4209, 0.179], ["Se", "8f", 0.1262, 0.0578, 0.6797], ["Se", "8f", 0.1393, 0.2073, 0.3211], ["Se", "8f", 0.1623, 0.3142, 0.8202], ["Se", "8f", 0.1641, 0.0464, 0.9619]], "relaxed_in": "rev-vdW-DF2", "starting_structure": "a measured one from the Crystallography Open Database", "before_relaxation": {"space_group": "C2/c", "cell": {"a": 11.445, "b": 11.495, "c": 21.263, "beta": 97.68}, "sites": [["K", "8f", 0.0791, 0.1844, 0.0826], ["K", "8f", 0.1632, 0.4406, 0.4174], ["Cu", "8f", 0.2488, 0.1874, 0.75], ["In", "4e", 0, 0.061, 0.25], ["In", "4e", 0, 0.5635, 0.25], ["In", "8f", 0.0342, 0.1876, 0.8851], ["In", "8f", 0.2164, 0.4371, 0.6147], ["Se", "8f", 0.0756, 0.309, 0.5404], ["Se", "8f", 0.1019, 0.4243, 0.1793], ["Se", "8f", 0.1211, 0.058, 0.6795], ["Se", "8f", 0.137, 0.2011, 0.3208], ["Se", "8f", 0.1568, 0.3178, 0.8204], ["Se", "8f", 0.1812, 0.0665, 0.9599]]}}, "values": {"volume_Å3_per_atom": 29.42, "density_g_per_cm3": 4.52, "formation_energy_eV_per_atom": -0.739, "band_gap_eV": 0.63, "least_direct_gap_eV": 0.63, "magnetic_order": "none"}, "measured": ["Measured at an unlisted temperature: a = 11.445 Å, b = 11.495 Å, c = 21.263 Å and β = 97.68° (Ma et al., Inorganic Chemistry, 2003; COD 4313155). The relaxed volume is 1.9% larger. In the measured cell, the relaxed fractional coordinates put the farthest atom 0.31 Å from its measured place. One K atom's nearest Cu in the measured crystal lies at 4.10 Å, and in the relaxed one those two lie 4.25 Å apart. Either the calculation or the measurement may be at fault, since published coordinates are often much less sure than the cell."], "notes_on_the_results": {"notes": ["Relaxed K₂CuIn₃Se₆: space group C2/c, 48 atoms in the primitive cell, 29.42 Å³ per atom, 4.52 g/cm³", "Neighbours: K1 and K2 have 7 Se at 3.29 to 3.67 Å. Cu has 4 Se (2 at 2.43 and 2 at 2.45 Å) [CuSe₄ tetrahedron, angles 104 to 120°]. In1, In2 and In3 have 4 Se at 2.61 to 2.65 Å [InSe₄ tetrahedron, angles 102 to 116°]. In4 has 4 Se (3 at 2.61 and 1 at 2.62 Å) [InSe₄ tetrahedron, angles 104 to 117°]. Se1 and Se6 have 2 In at 2.61 to 2.62 Å (103° apart) and 3 K at 3.29 to 3.67 Å. Se2, Se3, Se4 and Se5 have 1 Cu at 2.43 to 2.45 Å, 2 In at 2.61 to 2.65 Å and 2 K at 3.36 to 3.54 Å. The shortest K–In distance is 3.96 Å.", "Formation energy: −0.739 eV per atom, from bcc K (space group Im-3m), fcc Cu (space group Fm-3m), tetragonal In (space group I4/mmm) and trigonal Se (space group P3_121).", "Magnetism: no moments survive from a start with parallel spins.", "Band gap (rev-vdW-DF2): 0.63 eV, direct, at Γ."]}, "run_times": {"this_calculation": ["The learned potential PET-MAD, first guess at the structure, which DFT may not use (48 atoms): 8 s on 4 vCPUs (AMD EPYC).", "VASP, rev-vdW-DF2 single point, 3 runs (48 atoms): from 10 min (9 k-points, spin-polarised, light settings) to 28 min (32 k-points) on 32 vCPUs (AMD EPYC), summing to 60 min.", "The learned potential PET-OMat, finite-difference Hessian to precondition DFT's relaxation (48 atoms): 14 s on 4 vCPUs (AMD EPYC).", "VASP, rev-vdW-DF2 relaxation (48 atoms, 9 k-points, 10 steps): 94 min on 32 vCPUs (AMD EPYC).", "VASP, rev-vdW-DF2 single point with band energies (48 atoms, 16 k-points, bands at 56 k-points): 86 min on 32 vCPUs (AMD EPYC).", "Together these used 128 vCPU-hours."]}}